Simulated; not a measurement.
{"formula": "V5ZnAl4", "space_group": "P4/mmm", "property": "magnetocrystalline anisotropy and orbital moments", "method": {"name": "r²SCAN with spin–orbit coupling, in the projected form, by second variation, summed by tetrahedra", "program": "dft", "known_error": "On 20 ferromagnetic metals in our tests, given their measured structures and orders, it had the measured easy direction for 16 and the anisotropy constant within a factor of two for 10, but another order can reverse its sign. r²SCAN has no unique form for spins that can tilt. On 60 random magnets with small cells, in the DFT code but with smearing, older PAW data and coarser k-meshes, the spin–orbit part in its multicollinear form, which we trust less, differed from the projected form's by a median of 21%, and had the other sign for 6. In the projected form, second variation came within 10% of self-consistent runs for 56 of the 58 of those that had both."}, "notes": ["In the calculated order, spins are opposed in all of the V1–V1 pairs at 2.67 Å and in all of the V2–V2 pairs at 2.67 Å. An element's sites are numbered as they come in the structure. The real crystal's pattern can be another.", "The anisotropy is for 0 K, and includes the dipolar energy. We haven't tested the orbital moments against measurements.", "The remaining notes are on the crystal's structure and ground state.", "r²SCAN can give a metal moments that are too large, or that the real one lacks, and can choose the wrong order.", "r²SCAN's large moments on V made several metals' volumes over 5% too large in our tests."], "structure": {"cell": {"a": 2.665, "c": 20.217}, "sites": [["V", "1a", 0, 0, 0], ["V", "2g", 0, 0, 0.2031], ["V", "2g", 0, 0, 0.4002], ["Zn", "1d", 0.5, 0.5, 0.5], ["Al", "2h", 0.5, 0.5, 0.1012], ["Al", "2h", 0.5, 0.5, 0.3013]], "relaxed_in": "r²SCAN", "starting_structure": "a calculated one from the Alexandria database"}, "values": {"anisotropy_constant_MJ_per_m3": 0.25, "anisotropy_energy_meV_per_magnetic_atom": 0.045, "easy_axis": "c", "direction_is_clear_of_the_k_point_error": true, "orbital_moments_μB": {"spins along c": {"V1": -0.016, "V2": -0.014, "V3": -0.019}, "spins along a": {"V1": -0.014, "V2": -0.009, "V3": -0.018}}}, "ground_state": {"method": "r²SCAN", "program": "dft", "energy_above_hull_meV_per_atom": null, "magnetic_order": "antiferromagnetic"}, "notes_on_the_results": {"notes": ["Spin–orbit coupling is added to the collinear state by second variation. In r²SCAN the spin moments within atomic spheres are V1 ±1.26, V2 ±1.26, V3 ±1.66 μB.", "The easy axis is c. Spins at right angles to it, along a, cost 0.045 meV per magnetic atom more, so K = 0.253 MJ/m³, to within about 0.004 from the k-points and how they are summed.", "In meV per magnetic atom, the energy along a less that along c is made of +0.0318 from spin–orbit coupling in second variation with smearing, −0.0001 from removing the smearing and +0.0137 from the dipolar fields between the atoms (without a sample's shape). Half the change in each element's spin–orbit energy is V +0.0320, Zn −0.0011, Al +0.0012. That splits what two elements cause together equally between them, and would add up to the first part if second order were exact.", "Orbital moments are means over a site's atoms, projected on orthogonalised (Löwdin) atomic orbitals, in second variation, and positive where parallel to the atom's spin.", "The dipolar part is summed over the spin density of the run without spin–orbit coupling. It leaves out each atom's field on itself, taking an atom to be all the points that lie nearest to it. With touching spheres as the atoms, it would be +0.0155 meV per magnetic atom, in place of +0.0137.", "In its projected form, r²SCAN sees the spin density only along the direction that is being tested, so a tilt of the spins away from that direction has no exchange field.", "The finest k-mesh has 1,352 points. The directions' energies are summed on it by tetrahedra, which have no smearing but converge more slowly with the k-mesh. The density, the spin and orbital moments and the elements' shares have a Gaussian smearing of 0.1 eV. The PAW data and the cutoff, of 429 eV, are the defaults of the DFT code.", "The remaining notes are on the crystal's structure and ground state.", "The energy above the hull isn't given."]}, "run_times": {"this_property": ["r²SCAN single point (20 atoms, 169 k-points, spin-polarised): 23 s on 4 vCPUs (Intel Xeon).", "NumPy and SciPy, dipolar sum over the spin density: 10 s on 4 vCPUs (Intel Xeon).", "r²SCAN single point with force-theorem magnetic anisotropy, continued from the converged state, 2 runs (20 atoms, 169 k-points, spin-polarised): 83 s and 4.9 min (1,352-point k-mesh for the non-self-consistent bands) on 4 vCPUs (Intel Xeon).", "Together these used 27 vCPU-minutes."]}}